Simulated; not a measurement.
{"formula": "AgCuInCl6", "space_group": "C2", "property": "relaxed structure and formation energy", "method": {"name": "r²SCAN", "program": "dft", "known_error": "On oxides and halides in our tests, it missed measured formation enthalpies by 0.07 eV per atom and volumes by 1% on average. Its competing phases and elements may have used any of our builds. Put on one zero, their energies agreed within 0.13 meV per atom in nine of ten, but about one magnetic run in fifty ended in another state."}, "notes": ["A learned potential took the relaxation's first steps, and DFT finished it. No distortion of lower symmetry was looked for, except any that an order of spins or orbitals brings, so the crystal may be unstable against one.", "The hull is built from a list of measured and predicted phases of these elements, in the same method. Most of those were relaxed by a learned potential and then loosely by DFT, which in a few left the potential's cell as it was.", "In our tests the cohesive energies of 22 transition metals missed by 0.4 eV per atom on average, and a compound carries its elements' errors in proportion.", "A label such as Cl1 counts that element's sites, in the structure's order.", "The formation energy is relative to fcc Ag, fcc Cu, tetragonal In and Cl₂ molecules.", "Our list of phases has no other structure of this formula, so none was compared.", "r²SCAN binds monovalent Cu in halides too weakly against divalent Cu and the metal, by 0.3 to 0.5 eV for each Cu atom in our tests against measurement. So it makes the real CuCl, CuBr and CuI unstable, and halides with less Cu too stable.", "r²SCAN can choose the wrong magnetic order, or give one to a crystal that really has none."], "caution": "Some of these results are doubtful; see the notes after them.", "structure": {"cell": {"a": 6.201, "b": 11.249, "c": 5.993, "beta": 90.59}, "sites": [["Ag", "2a", 0, 0, 0], ["Cu", "2b", 0, 0.6686, 0.5], ["In", "2b", 0, 0.3384, 0.5], ["Cl", "4c", 0.155, 0.5017, 0.2633], ["Cl", "4c", 0.176, 0.8187, 0.2539], ["Cl", "4c", 0.1965, 0.1733, 0.278]], "relaxed_in": "r²SCAN", "before_relaxation": {"source": "a calculated one from the Alexandria database", "space_group": "P312", "cell": {"a": 6.408, "c": 6.033}, "sites": [["Ag", "1a", 0, 0, 0], ["Cu", "1d", "1/3", "2/3", 0.5], ["In", "1f", "2/3", "1/3", 0.5], ["Cl", "6l", 0.0116, 0.3593, 0.2657]]}}, "values": {"formation_energy_eV_per_atom": -0.987, "energy_above_hull_meV_per_atom": 29, "cohesive_energy_eV_per_atom": 2.87, "band_gap_eV": 0.18, "gap_is_direct": false, "least_direct_gap_eV": 0.35, "density_g_per_cm3": 3.96, "volume_Å3_per_atom": 23.22, "magnetic_order": "ferromagnetic", "kind_of_order_is_decided_in_this_method": false, "net_moment_μB_per_formula_unit": 1.0, "dimensions_of_bonding": 3, "is_polar": true, "nearest_neighbours_Å": {"Cu–Cl": 2.29, "In–Cl": 2.49, "Ag–Cl": 2.67}, "neighbours": {"Ag": "6 Cl (2 at 2.67, 2 at 2.76 and 2 at 2.83 Å) [AgCl₆ octahedron, angles 85 to 93°]", "Cu": "6 Cl (2 at 2.29, 2 at 2.50 and 2 at 2.55 Å) [CuCl₆ octahedron, uneven bonds, angles 85 to 95°]", "In": "6 Cl (2 at 2.49, 2 at 2.52 and 2 at 2.60 Å) [InCl₆ octahedron, angles 82 to 95°]", "Cl1": "1 In at 2.52 Å, 1 Cu at 2.55 Å and 1 Ag at 2.67 Å", "Cl2": "1 In at 2.49 Å, 1 Cu at 2.50 Å and 1 Ag at 2.76 Å", "Cl3": "1 Cu at 2.29 Å, 1 In at 2.60 Å and 1 Ag at 2.83 Å"}, "shortest_distances_of_other_pairs_Å": {"Cu–In": 3.64}, "lowest_mixture_of_other_formulas": [{"formula": "InCl3", "space_group": "C2/m", "share_of_atoms": 0.444, "formation_energy_eV_per_atom": -1.399, "structure_is_by_analogy": true}, {"formula": "CuCl2", "space_group": "C2/m", "share_of_atoms": 0.333, "formation_energy_eV_per_atom": -0.755, "structure_is_from": "the Materials Project"}, {"formula": "AgCl", "space_group": "Fm-3m", "share_of_atoms": 0.222, "formation_energy_eV_per_atom": -0.642, "structure_is_from": "the Materials Project"}], "energy_above_that_mixture_meV_per_atom": 29}, "notes_on_the_results": {"notes": ["Another state ties with parallel spins, which are shown by convention.", "The lowest orders that were compared lie within 1 meV per magnetic atom of each other, so in this method the crystal would order only below about 10 K, if at all, unless other pairs of spins couple more strongly.", "The crystal's relaxation began in space group P312 with 9 atoms in the primitive cell, and didn't keep that symmetry.", "Through its 6 Cl, Ag shares corners with 6 Cu and 6 In. Through its 6 Cl, Cu shares edges with 3 In, and corners with 6 Ag. Through its 6 Cl, In shares edges with 3 Cu, and corners with 6 Ag.", "The magnetic order is undecided, since the lowest states are too close to rank with confidence.", "The starting structure's symmetry leaves electrons in a partly filled degenerate level, so strains that split it were tried too, and led to this state.", "The band gap is indirect, from the zone-boundary point k = (0, 0, 0.5) to a point near k = (0.6, 0, 0.46). Both edges of the gap belong to the minority spin. The least direct gap within one spin lies at a point near k = (0.35, 0, −0.3). Here k is in the reciprocal axes of the conventional cell.", "Without a U, the gap in r²SCAN of a compound with moments on an open d shell can be several times too narrow."]}, "run_times": {"relaxation_and_ground_state": ["The learned potential PET-MAD, first guess at the structure, which DFT may not use (9 atoms): 17 s on 4 vCPUs (Intel Xeon).", "r²SCAN single point, 16 runs (9 atoms): from 15 s (5×5×5 k-mesh, light settings) to 43 s (128 k-points, spin-polarised, light settings) on 4 vCPUs (Intel Xeon), summing to 8.1 min.", "r²SCAN single point, 16 runs (spin-polarised): from 9 s (18 atoms, 45 k-points, light settings) to 2.9 min (36 atoms, 48 k-points, light settings) on 16 vCPUs, summing to 10 min.", "r²SCAN relaxation, 3 runs (spin-polarised): from 16 s (9 atoms, 252 k-points, 5 steps) to 2.3 min (18 atoms, 108 k-points, 10 steps) on 16 vCPUs (Intel Xeon), summing to 3.3 min.", "r²SCAN single point with band energies, 3 runs (9 atoms, 192 k-points, spin-polarised): from 28 s (bands at 34 k-points) to 56 s (bands at 200 k-points) on 16 vCPUs (Intel Xeon), summing to 1.9 min.", "Together these used 4.7 vCPU-hours."]}}